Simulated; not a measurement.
{"fragment": "AlHF2", "formula": "AlHF2", "face": "RhAl(110)", "about": "Part of a network of reactions for the thermal atomic layer deposition of RhAl on itself. The slab was cut from the crystal at rev-vdW-DF2's lattice (a = 2.990 Å), and is 6.4 Å thick, with its lowest 50% of atoms held and Al and Rh outermost. In rev-vdW-DF2 it had the lowest surface energy of 8 endings of 5 low-index faces that aren't polar, each in its smallest cell, at chemical potentials midway between those of the film's equilibria with its two neighbouring solids. In rev-vdW-DF2's tests of this slab with Cl, CO and an adatom, a finer k-mesh than the energies' moved an energy of adsorption by up to 0.04 eV (2.3%), a wider cell (where the site was the same) by 0.009 eV (0.5%), and more held layers by 0.06 eV (3.7%), where the percentages are of those energies' mean size.", "method": "Plane-wave PAW DFT. rev-vdW-DF2 made the structures and vibrations, from starts that learned potentials proposed, and r²SCAN+rVV10, optB88-vdW and RPBE are single points on those structures. optB88-vdW is close kin to rev-vdW-DF2, so their agreement shows little, and RPBE has no dispersion, so it binds large fragments too weakly. A star marks what is adsorbed. Each fragment is alone in its cell on a clean face, where a film that grows is crowded and rough. Energies are electronic, with no zero-point energy unless they say so. The slab is Al32Rh32, with its lowest 32 atoms held, in a cell of 1.01 nm² by 22.5 Å, with a dipole correction. Its k-mesh is 2×2 shifted for structures and 3×3 for energies, which are extrapolated from a Gaussian smearing of 0.2 eV. Each energy had a search for lower electronic states. rev-vdW-DF2's also tested for a magnet, and the other methods have spin only where it found one. Free molecules and solids were relaxed in rev-vdW-DF2 too, in cells and meshes of their own, and each method has one cutoff for them and the slab. Atoms count as bonded within 1.22 times the sum of their covalent radii plus 0.1 Å, and hollows of different stacking aren't told apart. Wavenumbers are with the slab held still, so by the reduced mass the stretch of a bond to one of its atoms is too low, by up to about half where that atom is much the lighter.", "search": "The learned potential PET-MAD relaxed 112 starts, which were made by docking it at random sites. It then tried 64 changes to the lowest. Another learned potential relaxed 144 more starts. DFT relaxed 2 of the proposed structures.", "known_errors": ["Against 9 binding energies of H, O and small molecules on Ru, Rh and Ir, derived from measurements, the mean absolute error was 0.33 eV (29% of the mean size) in rev-vdW-DF2, 0.49 (43%) in r²SCAN+rVV10, 0.33 (29%) in optB88-vdW and 0.29 (25%) in RPBE. In rev-vdW-DF2, all of them were too strong. RPBE's error is mostly that of NH₃ and two alkanes, which it binds too weakly or not at all. In rev-vdW-DF2, 7 differences between them of over 0.2 eV (0.61 on average) were 25% off, and 100% had the right sign. So rev-vdW-DF2 missed our pass mark (0.2 eV and 25%, with differences under 50% off and 85% right in sign). Trends between faces are barely tested. No measured case had a halogen, a precursor or a large ligand, or was on Mo or a compound.", "In all 26 whole reactions that were checked against tabulated enthalpies (of metal halides, carbonyls and RuO₄), all four methods put the way from the gaseous precursor to the film too far uphill, by a mean 1.6 to 1.9 eV a molecule (47% to 57% of the mean size). Their spread doesn't show this error, and how it's shared among the steps is unknown.", "A random 75 early fragments were searched again, about three times as hard and from another seed. In rev-vdW-DF2 that found a state over 0.1 eV lower (3% of a mean formation energy) in 6 of them, by at most 0.8 eV. The larger ones among them had had about 50 to 65 starts on PET-MAD, where later ones have 112."], "first_starts_that_became_something_else_on_PET-MAD": {"AlF2* + H*": 14}, "adsorption_energy_eV": {"reaction": "AlHF2(g) → AlHF2*", "rev-vdW-DF2": -2.62, "r²SCAN+rVV10": -3.03, "optB88-vdW": -2.56, "RPBE": -2.04, "range": "0.99 eV, 39% of their mean size (0.47 eV without RPBE)", "signs": "agree"}, "formation_energy_eV": {"reaction": "Al(solid) + 2 HF(g) → AlHF2* + 0.5 H2(g)", "rev-vdW-DF2": -4.83, "r²SCAN+rVV10": -5.2, "optB88-vdW": -5.06, "RPBE": -4.12, "range": "1.08 eV, 22% of their mean size (0.37 eV without RPBE)", "signs": "agree"}, "desorption": {"about": "Whole, by detailed balance with an ideal gas, assuming that every collision sticks with no barrier, on 15 sites a nm². It may react sooner. The adsorbate's atoms vibrate harmonically on a rigid slab, with imaginary modes and those under 50 cm⁻¹ raised to that, which understates the entropy of what is loosely bound.", "°C": [200, 300, 400], "rev-vdW-DF2_zero_point_change_on_adsorbing_eV": 0.02, "free_energy_of_adsorption_at_10_Pa_eV": {"rev-vdW-DF2": [-1.34, -1.09, -0.84], "r²SCAN+rVV10": [-1.75, -1.5, -1.24], "optB88-vdW": [-1.28, -1.03, -0.77], "RPBE": [-0.76, -0.5, -0.25]}, "log10_rate_constant_per_s": {"rev-vdW-DF2": [-10.3, -5.6, -2.3], "r²SCAN+rVV10": [-14.7, -9.2, -5.4], "optB88-vdW": [-9.7, -5.1, -1.9], "RPBE": [-4.1, -0.4, 2.1], "range": [10.6, 8.8, 7.5], "range_without_RPBE": [5.0, 4.1, 3.5]}}, "in_rev-vdW-DF2": {"bonded": "Al to 2 Al and 2 Rh; F to 1 Al; H to 1 Rh", "bonds_to_the_slab_Å": {"Al1–Rh(s)": [2.48, 2.55], "Al1–Al(s)": [2.73, 3.04], "F3–Al(s)": [1.93], "H4–Rh(s)": [1.65]}, "own_bonds_Å": {"Al1–F2": 1.66, "Al1–F3": 1.81, "Al1–H4": 2.01}, "bader_charge_e": 0.13, "bader_charges_e": {"Al1": 2.23, "F2": -0.87, "F3": -0.95, "H4": -0.28}, "work_function_eV": {"clean": 5.05, "with_it": 5.61}, "d_band_centre_of_the_bonded_atoms_when_clean_eV": -1.61, "largest_move_of_a_slab_atom_Å": 0.21, "wavenumbers_cm-1": "83 91 143 184 198 230 311 321 520 652 826 1753", "poses_and_their_eV_above_it_on_the_structures_mesh": [["Al to 2 Al and 2 Rh; F to 1 Al; H to 1 Rh", 0.0], ["Al to 2 Al and 1 Rh; F to 1 Al; H to 1 Rh", 0.68]], "structure_Å": "Al1 0.00 0.00 1.92; F2 -0.63 0.35 3.41; F3 1.51 -0.98 2.07; H4 1.05 1.67 1.56; Al(s) -1.85 1.40 -0.05; Al(s) 1.76 -1.15 0.17; Rh(s) 0.79 1.42 -0.04; Rh(s) -0.92 -1.03 -0.14"}, "run_times": ["a search for a fragment's poses with the learned potential PET-MAD (68 atoms): 226 s on 16 vCPUs (AMD EPYC).", "relaxations with a learned potential, and not DFT (68 atoms): 23 s on one shared H100.", "rev-vdW-DF2 relaxation of a slab, 3 runs (64 to 68 atoms): 21 to 37 s each on 16 vCPUs (AMD EPYC).", "rev-vdW-DF2 single point on a slab, with a search for lower electronic states, 3 runs (64 to 68 atoms): 12 to 227 s each on 16 vCPUs (AMD EPYC, Intel Xeon).", "r²SCAN+rVV10 single point on a slab, with a search for lower electronic states, 2 runs (64 to 68 atoms): 55 to 72 s each on 16 vCPUs (AMD EPYC).", "optB88-vdW single point on a slab, with a search for lower electronic states, 2 runs (64 to 68 atoms): 19 to 117 s each on 16 vCPUs (AMD EPYC, Intel Xeon).", "RPBE single point on a slab, with a search for lower electronic states, 2 runs (64 to 68 atoms): 16 to 29 s each on 16 vCPUs (AMD EPYC, Intel Xeon).", "rev-vdW-DF2 force constants of an adsorbate by finite differences in the DFT code (68 atoms): 567 s on 16 vCPUs (Intel Xeon)."]}